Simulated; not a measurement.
{"formula": "Sr6Mg23", "space_group": "Fm-3m", "property": "relaxed structure and formation energy", "method": {"name": "r²SCAN", "program": "dft", "known_error": "On alloys and other crystals with few anions or none in our tests, it missed measured formation enthalpies by 0.05 eV per atom and volumes by 1.5% on average. Its competing phases and elements may have used any of our builds. Put on one zero, their energies agreed within 0.13 meV per atom in nine of ten, but about one magnetic run in fifty ended in another state."}, "notes": ["The states at the Fermi level are averaged over about 0.1 eV.", "A label such as Mg1 counts that element's sites, in the structure's order.", "The formation energy is relative to fcc Sr (ferromagnetic in r²SCAN, unlike the real metal; the moments lower that metal by about 8 meV per Sr atom) and hcp Mg."], "caution": "Some of these results are doubtful; see the notes after them.", "values": {"formation_energy_eV_per_atom": -0.085, "cohesive_energy_eV_per_atom": 1.81, "band_gap_eV": 0.0, "states_at_fermi_level_per_eV_per_atom": 0.55, "unenhanced_sommerfeld_coefficient_mJ_per_K2_per_mol_of_atoms": 1.28, "density_g_per_cm3": 2.18, "volume_Å3_per_atom": 28.48, "magnetic_order": "ferrimagnetic", "kind_of_order_is_decided_in_this_method": false, "net_moment_μB_per_formula_unit": 0.7, "dimensions_of_bonding": 3, "is_polar": false, "nearest_neighbours_Å": {"Mg–Mg": 3.05, "Sr–Mg": 3.61}, "neighbours": {"Sr": "12 Mg (4 at 3.61, 4 at 3.72 and 4 at 3.78 Å) and 4 Sr at 4.37 Å [1 more Mg at 4.36 Å]", "Mg1": "8 Mg at 3.15 Å [cube]", "Mg2": "8 Mg (4 at 3.05 and 4 at 3.25 Å) and 4 Sr at 3.78 Å [icosahedron]", "Mg3": "10 Mg (7 at 3.15 to 3.25 and 3 at 3.64 Å) and 3 Sr at 3.61 Å", "Mg4": "9 Mg (3 at 3.05, 3 at 3.15 and 3 at 3.22 Å) and 3 Sr at 3.72 Å [icosahedron]"}, "energy_above_hull_meV_per_atom": null}, "measured": ["Measured at an unlisted temperature: a = 14.914 Å (Wang et al., Acta Crystallographica 18, 24, 1965; COD 2310261). The relaxed volume is 0.4% smaller. In the measured cell, the relaxed fractional coordinates put the farthest atom 0.49 Å from its measured place. One Mg atom's 6 nearest Sr in the measured crystal lie at a mean of 3.88 Å, and in the relaxed one the same atoms lie at a mean of 4.36 Å. Either the calculation or the measurement may be at fault, since published coordinates are often much less sure than the cell.", "Measured: volume 28.60 Å³/atom (diffraction)."], "structure": {"cell": {"a": 14.894}, "sites": [["Sr", "24e", 0.2925, 0, 0], ["Mg", "4a", 0, 0, 0], ["Mg", "24d", 0, 0.25, 0.25], ["Mg", "32f", 0.1223, 0.1223, 0.1223], ["Mg", "32f", 0.3248, 0.3248, 0.3248]], "relaxed_in": "r²SCAN", "before_relaxation": {"source": "a measured one from the Crystallography Open Database", "space_group": "Fm-3m", "cell": {"a": 14.914}, "sites": [["Sr", "24e", 0.2599, 0, 0], ["Mg", "4a", 0, 0, 0], ["Mg", "24d", 0, 0.25, 0.25], ["Mg", "32f", 0.1259, 0.1259, 0.1259], ["Mg", "32f", 0.3226, 0.3226, 0.3226]]}}, "notes_on_the_results": {"notes": ["A learned potential took the first steps in at least one of the crystal's relaxations, and DFT finished the one that gave this structure. No distortion of lower symmetry was looked for, except any that an order of spins or orbitals brings, so the crystal may be unstable against one.", "Relaxing this order promised next to no gain, so its structure is the one that was relaxed without spin.", "The energy above the hull has no value, since the competing phases weren't searched for spins that no one atom holds, which could lower them too. Nor were the elements, so the formation energy may be too low.", "The crystal's relaxation moved far from the starting structure.", "The magnetic order is undecided, since the lowest states are too close to rank with confidence. The spin density's absolute value adds up to 1.08 μB per formula unit, and the moments within atomic spheres, without their signs, to 0.21. Before it's relaxed, this state lies 3.0 meV per atom below the one without spin. DFT often gives a metal weak moments that the real one lacks, so this one's may not be real.", "The lowest antiferromagnetic state lies level with this one, with the full k-points and before either is relaxed."]}, "run_times": {"relaxation_and_ground_state": ["The learned potential PET-MAD, first guess at the structure, which DFT may not use (29 atoms): 14 s on 4 vCPUs (AMD EPYC).", "r²SCAN single point, 18 runs: from 19 s (29 atoms, 4×4×4 k-mesh, light settings) to 5.2 min (58 atoms, 16 k-points, spin-polarised, light settings) on 4 vCPUs, summing to 38 min.", "r²SCAN single point, 3 runs: from 9 s (29 atoms, 5×5×5 k-mesh) to 8.4 min (58 atoms, 64 k-points, spin-polarised) on 16 vCPUs, summing to 8.7 min.", "r²SCAN relaxation, 4 runs (29 atoms, spin-polarised): from 27 s (3×3×3 k-mesh, 6 steps) to 39 s (4×4×4 k-mesh, 4 steps) on 16 vCPUs (AMD EPYC), summing to 2.1 min.", "r²SCAN single point with band energies (29 atoms, 128 k-points, bands at 32 k-points, spin-polarised): 3.5 min on 4 vCPUs (Intel Xeon).", "Together these used 5.7 vCPU-hours."]}}